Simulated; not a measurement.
{"formula": "Fe2Co2Pt3", "space_group": "Cmmm", "property": "orbital make-up of the electronic states", "method": {"name": "r²SCAN, with Löwdin's projections of the states", "program": "our DFT code", "known_error": "In our tests on 61 crystals, our DFT code and VASP agreed within 0.05 eV on a centre and 1 point on a share nine times in ten, but another choice of orbitals often changes a share by 10 to 60% of itself, and typically moves a centre by 0.1 eV, or by 0.3 for an early metal's d and 0.7 for a metal's p."}, "notes": ["Our DFT code projects the states on free atoms' orbitals, made orthogonal by Löwdin's method, and our own script averages over energy, so counts and shares are approximate.", "A shell's centre is the mean energy of the middle 80% of its filled states, over all its element's atoms, and its marks are the means around their 10% and 90% points. Its count includes its share of the bonds, so a formally empty shell has one too.", "Energies are from the Fermi level, and states are counted down to −12 eV. A shell may have gaps between its marks, so its centre is a mean and needn't be a level. Weight in a distant band can pull a mark far out, and the centre too.", "Densities of states are of both spins, and are converged to about 5%, except beside narrow peaks and in dips. Those at the Fermi level are averaged over about 0.1 eV, so beside a steep edge they take in its tail.", "The rest of the states lies in shells that aren't named, such as most elements' outer s, or in no orbital, as between the atoms. Most metals' empty p shells aren't projected on, so their neighbours' counts and shares take in part of that weight.", "These states are calculated without spin–orbit coupling, which would split Pt 5d.", "The remaining notes are on the crystal's structure and ground state.", "r²SCAN puts the magnetic metals Cr, Fe and Co too low in energy beside many of their compounds, so one that has been made can seem unstable, most of all where that element is among its competing phases.", "r²SCAN can give a metal moments that are too large, or that the real one lacks, and can choose the wrong order."], "values": {"filled_shells": {"Fe 3d": {"electrons_per_atom": 6.5, "centre_eV": -3.25, "lower_mark_eV": -5.5, "upper_mark_eV": -0.9}, "Co 3d": {"electrons_per_atom": 7.7, "centre_eV": -2.87, "lower_mark_eV": -5.3, "upper_mark_eV": -1.0}, "Pt 5d": {"electrons_per_atom": 9.0, "centre_eV": -3.82, "lower_mark_eV": -6.1, "upper_mark_eV": -1.3}}, "states_at_the_fermi_level_per_eV_per_atom": 0.47, "mean_states_per_eV_per_atom_in_ranges_from_the_fermi_level": {"−1.5 to 0 eV": 1.02, "−0.3 to 0 eV": 0.57, "0 to 0.3 eV": 0.44, "0 to 1.5 eV": 0.89}, "shares_at_the_fermi_level_percent": {"Fe 3d": 33, "Co 3d": 27, "Pt 5d": 18, "the rest": 22}, "states_at_the_fermi_level_per_eV_per_atom_of_its_element": {"Fe 3d": 0.54, "Co 3d": 0.45, "Pt 5d": 0.19}}, "structure": {"cell": {"a": 3.941, "b": 17.749, "c": 2.671}, "sites": [["Fe", "4i", 0, 0.0755, 0], ["Co", "4i", 0, 0.2154, 0], ["Pt", "2c", 0.5, 0, 0.5], ["Pt", "4j", 0, 0.347, 0.5]], "relaxed_in": "r²SCAN", "starting_structure": "a calculated one from the Alexandria database"}, "ground_state": {"method": "r²SCAN", "program": "our DFT code", "energy_above_hull_meV_per_atom": 64, "magnetic_order": "ferromagnetic"}, "notes_on_the_results": {"notes": ["Within 1.5 eV of the Fermi level the density of states, per eV and atom and averaged over about 0.1 eV, is highest (1.87) at −1.35 eV. Within 1.5 eV of the Fermi level it is lowest (0.42) at +0.15 eV."]}, "run_times": {"this_property": ["Our DFT code, r²SCAN single point with density of states (7 atoms, 1,053 k-points, 6,936-point k-mesh for the density of states, spin-polarised): 89 s on 16 vCPUs (AMD EPYC)."]}}